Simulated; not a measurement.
{"defect": "a vacancy of Si", "place": "3.0 Å into the Si from interface 1, the upper (001) face of Si under SiO₂", "stack": "HfO₂/SiO₂ on Si(001)", "series": ["the Si vacancy in a stack of HfO₂/SiO₂ on Si(001), by its depth at interface 1, the upper (001) face of Si under SiO₂"], "model": "The clean cell has 289 atoms and is 10.9 × 10.9 Å in the plane. It repeats 16 Å of Si, 6 Å of amorphous SiO₂, 10 Å of amorphous HfO₂ and 6 Å of amorphous SiO₂, with no vacuum. The cell is a periodic stack of 16 Å of Si(001), at its own r²SCAN lattice in the plane, and 10 Å of amorphous HfO₂, of about 9.5 g/cm³, with 6 Å of amorphous SiO₂ between them on each side. The channel's two faces have 24 Si–O and 4 Si–H bonds, and 2 Si–Si between their own atoms. The film has just enough oxygen to close every shell. The learned potentials NEP89 and PET-MAD melted the film and cooled it over about 160 ps, with restraints that kept the faces' chosen bonds, the layers and a small dipole, and kept it from crystallising. It was chosen from several such quenches for a clean gap and a weak field in the channel, in r²SCAN. r²SCAN made and undid 24 defects in it, to let it settle, and relaxed its atoms and its period. A real interface has many local structures, and this is only one model.", "method": "Plane-wave PAW DFT in our DFT code, with waves that fade out about a cutoff of 510 eV and end at 561, the one k-point (¼, ¼, ¼) and 0.01 eV of Gaussian smearing. The meta-GGA r²SCAN and the screened hybrid HSE06 each relaxed all the atoms, at a fixed lattice. The learned potential PET-MAD, which knows no charge, relaxed 68 starts near this site and proposed 30 forms. Rough neutral single points, and then the relaxed states' orbitals, suggested which charges could be stable with the Fermi level between about -0.2 and 1.4 eV on HSE06's scale below. No charge past ±4 was tried, nor past ±2 in a cell that differs from the clean one only by an O atom or an added H. r²SCAN relaxed the likeliest forms, and some that were built by rule, with the charge +2, +1, 0, −1, −2, −3 or −4. In each charge that it held, it also relaxed any new form among the lowest two that another learned potential found from those forms and 32 or more distortions. That search had two rounds, whose starts and forms are counted together, repeats included. The second had more and other distortions, and handed up to twice as many forms to r²SCAN. HSE06 relaxed the lowest of them and further starts, with the charge +2, +1, 0, −1 or −2. Each charge's lowest state was then solved again, in every functional, with a free spin and a search for lower electronic states. A charge counts only if it stays at the defect. Its periodic images are removed by this study's own solution of Komsa and Pasquarello's model, with a Gaussian charge and a fitted dipole between layers of calculated permittivity, lined up at the far atoms. As a check, HSE06 relaxed each state again in a cell of twice the area, without that search. A layer's band edges are calculated apart, in the same functional on a k-mesh, and lined up by the potential at its inner atoms. They are the bulk material's, and lack a thin layer's confinement, though a monolayer's are those of the lone sheet. A crystal's have r²SCAN's shift from spin–orbit coupling, which nothing else has, and a glass's lie in the tails of its bands. No energy has vibrations or temperature.", "known_errors": "Against 10 measured levels of dangling bonds at Si and SiC under SiO₂, HSE06 was 0.58 eV off on average (28% of the gap). That failed our check, as it did no better between like cases than predicting no change. On Si its +1/0 levels were on average 0.31 eV too low (28%), and its 0/−1 levels 0.13 eV too high (12%). On SiC those of a C adatom over a second-layer C, which may not be the measured centre, were 2.01 eV too high (62%). Against 46 measured levels of main-group defects in bulk crystals, placed in the middle of such stacks' channels, HSE06 gave a value for 43, and was 0.13 eV off on average (7% of the gap). That missed our marks, but beat predicting no change between like cases. Against 24 measured levels of transition metals placed likewise, HSE06 was 0.18 eV off on average (13% of the gap). That passed our check. Against 9 measured levels in insulators, which are less surely assigned, HSE06 gave a value for 7, and was 0.54 eV off on average (8% of the insulator's calculated gap), mostly too low. That missed our marks, but beat predicting no change between like cases. Against 36 measured valence offsets at insulators, HSE06 was 0.73 eV off on average (36% of their size), mostly too low. That missed our marks, but beat predicting no change between like cases. HSE06's isotropic hyperfine couplings were a median of 22% from 9 measured ones. That missed our marks, but beat predicting no change between like cases. This stack's HSE06 barrier for holes from Si into amorphous SiO₂, as a mean over its interfaces, is 0.61 eV (14%) under the median of 4 laboratories' measurements. This stack's HSE06 barrier for holes from amorphous HfO₂ into amorphous SiO₂, as a mean over its interfaces, is 0.54 eV (53%) under the median of 2 laboratories' measurements. This stack's HSE06 barrier for electrons from the valence edge of Si into amorphous SiO₂, as a mean over its interfaces, is 0.63 eV (15%) under the median of 2 laboratories' measurements. A 4×4 k-mesh moved r²SCAN's formation energies of seven defects by up to 0.03 eV (about 1%) in a stack on Si that is 12 Å wide, and a Si vacancy's by 0.18 eV (about 5%) in one of 11 Å. The search for forms had one round unless the method says two, and it can miss a lower one, above all in a glass. After one round, a harder search put some charge over 0.1 eV lower in r²SCAN in 18 of 70 random defects, by 0.55 eV on average (19% of those formation energies) and up to 1.3. After two, a third round did so in 8 of 50 others, by 0.47 eV on average (23% of those formation energies) and up to 1.0. A state with fewer than two unpaired electrons had our DFT code's light search for lower electronic states, and its standard one lowered none of 180 such states. In 139 defects, VASP's r²SCAN levels on the same structures differed by 0.02 eV on average (0.8% of the first layer's HSE06 gap).", "notes": ["In r²SCAN charge +1 lies 0.48 eV lower, by its relaxation alone, once the defect has moved to a site nearby, which isn't counted here.", "In r²SCAN charge 0 lies 0.45 eV lower, by its relaxation alone, once the defect has moved to a site nearby, which isn't counted here.", "In r²SCAN charge −1 lies 0.15 eV lower, by its relaxation alone, once the defect has moved to a site nearby, which isn't counted here.", "A cell of twice the area moves HSE06's energy of charge +1 by +0.17 eV and −2 by +0.22 eV, so the values aren't converged to better than that."], "conventions": "Edges, levels and orbitals count from each functional's own valence edge of Si, where that layer comes nearest to the defect. A formation energy has the Fermi level there, and exchanges atoms with Si. A solid element has its r²SCAN structure, a dense k-mesh, and no spin unless it's Cr, Mn, Fe, Co or Ni. Atoms keep their numbers in the clean stack. The near atoms' places count from the defect's centre, with z across the layers. Each is at its periodic image nearest that, so a bond may cross the cell's edge. An IAO charge is an atom's charge in our DFT code's intrinsic atomic orbitals. A distortion includes any shift of whole layers against each other, which so small a cell can exaggerate.", "the_site_in_the_clean_stack_in_HSE06": {"atoms": [{"atom": "Si77", "bonds_angstrom": ["Si 2.361", "Si 2.362", "Si 2.366", "Si 2.378"], "bond_angles_degrees": [107.6, 108.5, 108.8, 109.1, 110.7, 112.1], "iao_charge": 0.0}], "distances_between_its_neighbours_angstrom": [3.81, 3.85, 3.85, 3.86, 3.89, 3.92]}, "band_edges_eV": {"HSE06": {"Si": {"valence": 0.0, "conduction": 1.13}, "amorphous SiO₂": {"valence": -3.96, "conduction": 3.51}, "amorphous HfO₂": {"valence": -3.2, "conduction": 2.35}}, "HISS": {"Si": {"valence": 0.0, "conduction": 1.41}, "amorphous SiO₂": {"valence": -4.45, "conduction": 4.09}, "amorphous HfO₂": {"valence": -3.63, "conduction": 2.72}}, "TASK": {"Si": {"valence": 0.0, "conduction": 1.0}, "amorphous SiO₂": {"valence": -3.74, "conduction": 4.76}, "amorphous HfO₂": {"valence": -2.94, "conduction": 2.38}}, "r²SCAN": {"Si": {"valence": 0.0, "conduction": 0.76}, "amorphous SiO₂": {"valence": -3.36, "conduction": 3.0}, "amorphous HfO₂": {"valence": -2.68, "conduction": 1.76}}, "G₀W₀ from HSE06, in the bulk crystal, on HSE06's scale, with no like correction to the defect's levels": {"known_error": "G₀W₀'s edges aren't shown to be better than the hybrids'. It has no vertex terms or vibrations, its gap of Si is 1.41 eV, or 26% over the 1.12 measured at room temperature, and a start from r²SCAN made seven crystals' gaps 6 to 15% narrower.", "Si": {"valence": -0.55, "conduction": 0.86}}}, "lowest held charges as the Fermi level rises through the gap of Si": {"HSE06": ["+1", "0", "−1", "−2"], "HISS": ["+1", "0", "−1"], "TASK": ["0", "−1", "−2"], "r²SCAN": ["+1", "0", "−1", "−2"]}, "charge_transition_levels": [{"charges": "+1/0", "eV": {"HSE06": 0.1, "HISS": 0.42, "TASK": -0.15, "r²SCAN": 0.05}, "against Si": {"in the gap": ["HSE06", "HISS", "r²SCAN"], "under the valence edge": ["TASK"]}, "in_HSE06": {"both_charges_can_be_the_lowest": true, "mass_weighted_distortion_angstrom_root_u": 8.4, "from the edges of Si, eV": {"over_valence": 0.1, "under_conduction": 1.02}, "from the edges of amorphous SiO₂, eV": {"over_valence": 4.07, "under_conduction": 3.41}, "from the edges of amorphous HfO₂, eV": {"over_valence": 3.31, "under_conduction": 2.25}, "at the fixed atoms of charge +1": {"vertical_level_eV": 0.34, "relaxation_energy_eV": 0.23}, "eV in a cell of twice the area": -0.09}}, {"charges": "0/−1", "eV": {"HSE06": 0.62, "HISS": 0.74, "TASK": 0.55, "r²SCAN": 0.35}, "against Si": {"in the gap": ["HSE06", "HISS", "TASK", "r²SCAN"]}, "in_HSE06": {"both_charges_can_be_the_lowest": true, "from the edges of Si, eV": {"over_valence": 0.62, "under_conduction": 0.51}, "from the edges of amorphous SiO₂, eV": {"over_valence": 4.58, "under_conduction": 2.89}, "from the edges of amorphous HfO₂, eV": {"over_valence": 3.82, "under_conduction": 1.73}, "at the fixed atoms of charge 0": {"vertical_level_eV": 1.12, "relaxation_energy_eV": 0.5}, "at the fixed atoms of charge −1": {"vertical_level_eV": 0.32, "relaxation_energy_eV": 0.3}, "eV in a cell of twice the area": 0.77}}, {"charges": "−1/−2", "eV": {"HSE06": 0.95, "HISS": 1.42, "TASK": 0.68, "r²SCAN": 0.68}, "against Si": {"in the gap": ["HSE06", "TASK", "r²SCAN"], "over the conduction edge": ["HISS"]}, "in_HSE06": {"both_charges_can_be_the_lowest": true, "note": "The two charges differ in their bonds, so the distortion and any relaxation energy include that rebonding, which may have a barrier.", "from the edges of Si, eV": {"over_valence": 0.95, "under_conduction": 0.17}, "from the edges of amorphous SiO₂, eV": {"over_valence": 4.91, "under_conduction": 2.56}, "from the edges of amorphous HfO₂, eV": {"over_valence": 4.16, "under_conduction": 1.4}, "at the fixed atoms of charge −2": {"vertical_level_eV": 0.61, "relaxation_energy_eV": 0.34}, "eV in a cell of twice the area": 1.04}}], "U = E(q+1) + E(q−1) − 2E(q), in eV, by q": {"0": {"HSE06": 0.52, "HISS": 0.32, "TASK": 0.7, "r²SCAN": 0.29}, "−1": {"HSE06": 0.33, "HISS": 0.69, "TASK": 0.13, "r²SCAN": 0.34}}, "charge_states": [{"charge": "+1", "formation_energy_eV": {"HSE06": 4.11, "HISS": 4.35, "r²SCAN": 4.04}, "in_HSE06": {"net_spin_moment_mu_B": 1, "atoms": [{"atom": "Si69", "bonds_angstrom": {"Si61": 2.376, "Si78": 2.41, "Si62": 2.512}, "bond_angles_degrees": [96.3, 102.7, 110.0], "iao_charge": 0.0, "iao_charge_in_the_clean_stack": 0.0}, {"atom": "Si82", "bonds_angstrom": {"Si74": 2.371, "Si93": 2.408, "Si90": 2.505}, "bond_angles_degrees": [93.4, 94.7, 98.4], "iao_charge": -0.12, "iao_charge_in_the_clean_stack": -0.1}, {"atom": "Si85", "bonds_angstrom": {"Si80": 2.356, "Si94": 2.375, "Si95": 2.381}, "bond_angles_degrees": [100.7, 102.3, 116.9], "iao_charge": -0.21, "iao_charge_in_the_clean_stack": -0.18}, {"atom": "Si66", "bonds_angstrom": {"Si63": 2.307, "Si76": 2.329, "Si58": 2.34}, "bond_angles_degrees": [114.2, 115.4, 119.4], "iao_charge": 0.17, "iao_charge_in_the_clean_stack": 0.01}], "distances_across_the_defect_angstrom": {"Si69–Si82": 2.85, "Si82–Si85": 3.74, "Si69–Si85": 3.78, "Si82–Si66": 3.91, "Si69–Si66": 4.05, "Si85–Si66": 4.28}, "largest_move_of_a_host_atom_angstrom": {"within 5 Å": 0.5, "beyond": 0.21}, "hirshfeld_spins": {"Si85": 0.55}, "hyperfine_couplings_MHz": [{"atom": "Si85", "isotope": "Si-29", "isotropic": -301.2, "principal_values": [-436.6, -234.5, -232.6]}, {"atom": "Si82", "isotope": "Si-29", "isotropic": -66.3, "principal_values": [-72.8, -64.6, -61.6]}, {"atom": "Si88", "isotope": "Si-29", "isotropic": -29.8, "principal_values": [-39.9, -25.0, -24.3]}, {"atom": "Si95", "isotope": "Si-29", "isotropic": -32.6, "principal_values": [-39.4, -30.0, -28.2]}], "localised_orbitals": [{"eV": 0.35, "spin": "down", "filling": 0.0, "share_on_the_near_atoms": 0.62, "largest_shares": {"Si66": 0.33, "Si82": 0.05}}, {"eV": 0.41, "spin": "up", "filling": 0.0, "share_on_the_near_atoms": 0.62, "largest_shares": {"Si66": 0.37}}, {"eV": 0.78, "spin": "down", "filling": 0.0, "share_on_the_near_atoms": 0.73, "largest_shares": {"Si85": 0.4}}], "included_correction_for_periodic_images_eV": -0.09, "near_atoms_angstrom": {"Si82": [-1.1, -1.38, 0.85], "Si69": [1.0, -1.43, -1.07], "Si85": [1.35, 1.39, 1.42], "Si66": [-1.64, 1.59, -1.63], "Si62": [2.43, -0.07, -2.63], "Si90": [-2.83, -0.19, 2.22], "Si80": [2.62, 2.71, -0.07], "Si74": [-2.71, -2.65, -0.33], "Si78": [2.63, -2.77, 0.1], "Si61": [-0.06, -2.73, -2.76], "Si63": [-0.04, 2.75, -2.83], "Si76": [-2.76, 2.84, -0.01], "Si93": [-0.56, -3.13, 2.41], "Si94": [3.08, 0.22, 2.55], "Si58": [-2.82, 0.0, -2.87], "Si95": [0.17, 3.03, 2.67], "O105": [2.55, -0.57, 3.86]}}, "change of HSE06's formation energy in a cell of twice the area, eV": 0.17, "higher_forms_without_the_electronic_search": {"r²SCAN": [{"eV_higher": 0.14, "net_spin_moment_mu_B": 1}, {"eV_higher": 0.51, "net_spin_moment_mu_B": 1, "new_bonds_angstrom": {"Si85–O99": 1.97}}]}}, {"charge": "0", "formation_energy_eV": {"HSE06": 4.21, "HISS": 4.77, "r²SCAN": 4.09}, "in_HSE06": {"net_spin_moment_mu_B": 0, "atoms": [{"atom": "Si69", "bonds_angstrom": {"Si61": 2.363, "Si78": 2.389, "Si62": 2.548}, "bond_angles_degrees": [95.6, 102.5, 109.7], "iao_charge": 0.02, "iao_charge_in_the_clean_stack": 0.0}, {"atom": "Si82", "bonds_angstrom": {"Si74": 2.355, "Si93": 2.387, "Si90": 2.524}, "bond_angles_degrees": [92.3, 96.0, 98.5], "iao_charge": -0.14, "iao_charge_in_the_clean_stack": -0.1}, {"atom": "Si85", "bonds_angstrom": {"Si80": 2.373, "Si95": 2.409, "Si94": 2.531}, "bond_angles_degrees": [91.3, 100.0, 101.4], "iao_charge": -0.22, "iao_charge_in_the_clean_stack": -0.18}, {"atom": "Si66", "bonds_angstrom": {"Si63": 2.354, "Si76": 2.376, "Si58": 2.55}, "bond_angles_degrees": [96.9, 100.5, 109.4], "iao_charge": 0.03, "iao_charge_in_the_clean_stack": 0.01}], "distances_across_the_defect_angstrom": {"Si69–Si82": 2.84, "Si85–Si66": 2.88, "Si69–Si85": 3.51, "Si82–Si66": 3.54, "Si82–Si85": 3.54, "Si69–Si66": 3.64}, "largest_move_of_a_host_atom_angstrom": {"within 5 Å": 0.55, "beyond": 0.29}, "localised_orbitals": [{"eV": 1.09, "spin": "both", "filling": 0.0, "share_on_the_near_atoms": 0.67, "largest_shares": {"Si66": 0.17, "Si85": 0.16, "Si58": 0.06, "Si82": 0.04}}, {"eV": 1.23, "spin": "both", "filling": 0.0, "share_on_the_near_atoms": 0.64, "largest_shares": {"Si69": 0.17, "Si82": 0.13, "Si62": 0.07, "Si66": 0.05}}], "included_correction_for_periodic_images_eV": 0.0, "near_atoms_angstrom": {"Si85": [0.98, 1.42, 0.94], "Si82": [-1.09, -1.45, 0.88], "Si69": [1.0, -1.49, -1.03], "Si66": [-1.08, 1.5, -1.08], "Si62": [2.44, -0.09, -2.59], "Si94": [2.77, 0.23, 2.28], "Si90": [-2.85, -0.22, 2.21], "Si58": [-2.56, 0.1, -2.62], "Si80": [2.6, 2.77, -0.14], "Si74": [-2.72, -2.69, -0.3], "Si78": [2.62, -2.83, 0.11], "Si61": [-0.02, -2.76, -2.74], "Si63": [-0.03, 2.76, -2.76], "Si76": [-2.72, 2.83, 0.01], "Si95": [0.14, 2.99, 2.56], "Si93": [-0.59, -3.16, 2.47], "O105": [2.21, -0.41, 3.67]}}, "change of HSE06's formation energy in a cell of twice the area, eV": -0.02, "higher_forms_without_the_electronic_search": {"r²SCAN": [{"eV_higher": 0.16, "net_spin_moment_mu_B": 0}]}}, {"charge": "−1", "formation_energy_eV": {"HSE06": 4.83, "HISS": 5.51, "r²SCAN": 4.44}, "in_HSE06": {"net_spin_moment_mu_B": 1, "atoms": [{"atom": "Si69", "bonds_angstrom": {"Si61": 2.398, "Si78": 2.412, "Si62": 2.55}, "bond_angles_degrees": [93.7, 99.9, 108.1], "iao_charge": 0.07, "iao_charge_in_the_clean_stack": 0.0}, {"atom": "Si82", "bonds_angstrom": {"Si74": 2.373, "Si93": 2.411, "Si90": 2.504}, "bond_angles_degrees": [91.8, 93.7, 97.8], "iao_charge": -0.08, "iao_charge_in_the_clean_stack": -0.1}, {"atom": "Si85", "bonds_angstrom": {"Si80": 2.356, "Si94": 2.366, "Si95": 2.375}, "bond_angles_degrees": [94.4, 95.2, 106.5], "iao_charge": -0.46, "iao_charge_in_the_clean_stack": -0.18}, {"atom": "Si66", "bonds_angstrom": {"Si63": 2.327, "Si76": 2.351, "Si58": 2.365}, "bond_angles_degrees": [108.2, 108.6, 112.1], "iao_charge": -0.04, "iao_charge_in_the_clean_stack": 0.01}], "distances_across_the_defect_angstrom": {"Si69–Si82": 2.67, "Si69–Si85": 3.45, "Si82–Si85": 3.52, "Si82–Si66": 3.64, "Si69–Si66": 3.71, "Si85–Si66": 3.79}, "largest_move_of_a_host_atom_angstrom": {"within 5 Å": 0.6, "beyond": 0.26}, "hirshfeld_spins": {"Si66": 0.45}, "hyperfine_couplings_MHz": [{"atom": "Si66", "isotope": "Si-29", "isotropic": -318.3, "principal_values": [-434.2, -261.1, -259.7]}, {"atom": "Si85", "isotope": "Si-29", "isotropic": -76.6, "principal_values": [-84.9, -73.2, -71.6]}, {"atom": "Si49", "isotope": "Si-29", "isotropic": -29.1, "principal_values": [-39.5, -24.3, -23.5]}, {"atom": "Si82", "isotope": "Si-29", "isotropic": -32.0, "principal_values": [-35.4, -31.5, -29.0]}], "localised_orbitals": [{"eV": 0.19, "spin": "up", "filling": 1.0, "share_on_the_near_atoms": 0.58, "largest_shares": {"Si85": 0.17, "Si82": 0.06, "Si66": 0.06, "Si95": 0.04}}, {"eV": 0.29, "spin": "down", "filling": 1.0, "share_on_the_near_atoms": 0.7, "largest_shares": {"Si85": 0.33, "Si82": 0.06}}, {"eV": 0.36, "spin": "up", "filling": 1.0, "share_on_the_near_atoms": 0.66, "largest_shares": {"Si85": 0.2, "Si66": 0.19, "Si94": 0.05, "Si58": 0.03}}, {"eV": 1.36, "spin": "down", "filling": 0.0, "share_on_the_near_atoms": 0.64, "largest_shares": {"Si66": 0.3, "Si82": 0.05}}, {"eV": 1.65, "spin": "up", "filling": 0.0, "share_on_the_near_atoms": 0.49, "largest_shares": {"Si69": 0.15, "Si82": 0.1, "Si62": 0.08, "Si54": 0.05}}, {"eV": 1.7, "spin": "down", "filling": 0.0, "share_on_the_near_atoms": 0.47, "largest_shares": {"Si69": 0.13, "Si82": 0.07, "Si62": 0.07, "Si66": 0.05}}], "included_correction_for_periodic_images_eV": -0.06, "near_atoms_angstrom": {"Si69": [0.92, -1.4, -0.97], "Si82": [-1.07, -1.41, 0.81], "Si85": [1.23, 1.23, 1.24], "Si66": [-1.45, 1.42, -1.44], "Si62": [2.39, -0.06, -2.57], "Si90": [-2.8, -0.2, 2.17], "Si80": [2.58, 2.68, -0.02], "Si78": [2.6, -2.73, 0.12], "Si74": [-2.73, -2.67, -0.32], "Si61": [-0.06, -2.72, -2.72], "Si63": [-0.1, 2.74, -2.8], "Si94": [3.03, 0.33, 2.48], "Si95": [0.28, 2.94, 2.59], "Si76": [-2.73, 2.83, -0.07], "Si58": [-2.79, 0.06, -2.83], "Si93": [-0.59, -3.17, 2.39], "O105": [2.5, -0.48, 3.81]}}, "change of HSE06's formation energy in a cell of twice the area, eV": 0.13, "higher_forms_without_the_electronic_search": {"r²SCAN": [{"eV_higher": 0.15, "net_spin_moment_mu_B": 1}, {"eV_higher": 0.21, "net_spin_moment_mu_B": 1}]}}, {"charge": "−2", "formation_energy_eV": {"HSE06": 5.78, "HISS": 6.93, "r²SCAN": 5.12}, "in_HSE06": {"net_spin_moment_mu_B": 0, "atoms": [{"atom": "Si69", "bonds_angstrom": {"Si82": 2.568}, "iao_charge": 0.14, "iao_charge_in_the_clean_stack": 0.0}, {"atom": "Si82", "bonds_angstrom": {"Si74": 2.365, "Si93": 2.39, "Si90": 2.414, "Si69": 2.568}, "bond_angles_degrees": [93.2, 96.0, 103.0, 104.6, 117.2, 133.3], "iao_charge": -0.16, "iao_charge_in_the_clean_stack": -0.1}, {"atom": "Si85", "bonds_angstrom": {"Si94": 2.361, "Si80": 2.369, "Si95": 2.444}, "bond_angles_degrees": [94.8, 98.1, 105.3], "iao_charge": -0.28, "iao_charge_in_the_clean_stack": -0.18}, {"atom": "Si66", "bonds_angstrom": {"Si63": 2.353, "Si58": 2.371, "Si76": 2.452}, "bond_angles_degrees": [99.8, 101.7, 105.3], "iao_charge": -0.11, "iao_charge_in_the_clean_stack": 0.01}, {"atom": "Si61", "bonds_angstrom": {"Si68": 2.342, "Si50": 2.366, "Si55": 2.404}, "bond_angles_degrees": [99.1, 101.5, 105.8], "iao_charge": -0.13, "iao_charge_in_the_clean_stack": 0.0}, {"atom": "Si62", "bonds_angstrom": {"Si70": 2.345, "Si53": 2.361, "Si54": 2.427}, "bond_angles_degrees": [100.3, 101.7, 105.4], "iao_charge": -0.12, "iao_charge_in_the_clean_stack": 0.0}], "distances_across_the_defect_angstrom": {"Si69–Si82": 2.57, "Si69–Si85": 2.66, "Si69–Si66": 2.77, "Si85–Si66": 3.61, "Si82–Si66": 3.61, "Si82–Si85": 3.64}, "new_bonds_angstrom": {"Si69–Si82": 2.57}, "broken_bonds_angstrom": {"Si61–Si69": 2.69, "Si62–Si69": 2.73}, "largest_move_of_a_host_atom_angstrom": {"within 5 Å": 1.21, "beyond": 0.27}, "localised_orbitals": [{"eV": 0.51, "spin": "both", "filling": 1.0, "share_on_the_near_atoms": 0.6, "largest_shares": {"Si62": 0.11, "Si61": 0.11, "Si85": 0.08, "Si82": 0.07}}, {"eV": 0.69, "spin": "both", "filling": 1.0, "share_on_the_near_atoms": 0.59, "largest_shares": {"Si66": 0.1, "Si78": 0.08, "Si61": 0.08, "Si62": 0.07}}], "included_correction_for_periodic_images_eV": -0.29, "near_atoms_angstrom": {"Si69": [0.67, -0.74, -0.62], "Si85": [1.38, 1.15, 1.11], "Si82": [-1.15, -1.47, 1.04], "Si66": [-1.17, 1.16, -1.44], "Si62": [2.41, -0.02, -2.59], "Si78": [2.45, -2.57, 0.12], "Si61": [0.01, -2.47, -2.57], "Si90": [-2.87, -0.28, 2.24], "Si76": [-2.61, 2.67, -0.14], "Si95": [0.27, 2.83, 2.48], "Si80": [2.67, 2.71, -0.12], "Si74": [-2.71, -2.66, -0.28], "Si63": [-0.09, 2.73, -2.82], "Si58": [-2.75, 0.08, -2.85], "Si94": [3.12, 0.29, 2.46], "Si93": [-0.63, -3.28, 2.51], "Si70": [3.98, 1.36, -1.52], "Si68": [-1.33, -4.07, -1.51], "Si50": [-1.4, -1.36, -4.1], "Si53": [1.3, 1.38, -4.13], "O105": [2.48, -0.44, 3.8], "Si54": [3.87, -1.29, -4.05], "Si55": [1.25, -3.93, -4.03]}}, "change of HSE06's formation energy in a cell of twice the area, eV": 0.22, "higher_forms_without_the_electronic_search": {"r²SCAN": [{"eV_higher": 0.24, "net_spin_moment_mu_B": 0, "new_bonds_angstrom": {"Si66–Si69": 2.57, "Si66–Si82": 2.59, "Si66–Si85": 2.52}, "broken_bonds_angstrom": {"Si58–Si66": 2.92, "Si63–Si66": 2.76, "Si66–Si76": 2.92}}]}}], "charges_tried_and_not_held": {"HSE06": {"+2": "a hole lay in the stack's own filled states, wholly or in part"}, "r²SCAN": {"+2": "a hole lay in the stack's own filled states, wholly or in part", "−3": "the charge or a change of bonds went elsewhere in the stack", "−4": "the charge or a change of bonds went elsewhere in the stack"}}, "agreement_of_the_functionals": {"formation_energies_of_one_sign": "4 of 4"}, "run_times": ["r²SCAN relaxation in our DFT code, 33 runs (288 to 289 atoms): 156 to 3,542 s each on 16 vCPUs (AMD EPYC, Intel Xeon).", "search of the defect's forms with the learned potential PET-MAD, 2 runs (288 atoms): 386 to 534 s each on 16 vCPUs (AMD EPYC, Intel Xeon).", "r²SCAN single point with a search for lower states in our DFT code (289 atoms): 184 s on 32 vCPUs (AMD EPYC).", "r²SCAN rough single points on the proposed forms in our DFT code, 8 runs (288 atoms): 168 to 535 s each on 16 vCPUs (AMD EPYC, AMD EPYC 9R45, Intel Xeon).", "r²SCAN relaxation in our DFT code, 39 runs (288 to 289 atoms): 16 to 70 s each on one H100.", "relaxations with a learned potential, and not DFT, 10 runs (288 atoms): 6 to 13 s each on one shared H100.", "r²SCAN single point with a search for lower states in our DFT code, 9 runs (288 atoms): 20 to 56 s each on one H100.", "HSE06 relaxation in our DFT code (289 atoms): 481 s on 32 vCPUs (AMD EPYC).", "HSE06 single point with a search for lower states in our DFT code, 11 runs (288 to 289 atoms): 66 to 324 s each on one H100.", "HSE06 relaxation in our DFT code, 11 runs (288 to 577 atoms): 27 to 283 s each on one H100.", "HISS single point with a search for lower states in our DFT code, 4 runs (288 atoms): 80 to 109 s each on one H100.", "HISS single point with a search for lower states in our DFT code (289 atoms): 100 s on one H200.", "TASK single point with a search for lower states in our DFT code, 4 runs (288 atoms): 24 to 34 s each on one H100.", "TASK single point with a search for lower states in our DFT code (289 atoms): 215 s on 32 vCPUs (AMD EPYC).", "HSE06 relaxation in our DFT code (578 atoms): 81 s on one H200."]}